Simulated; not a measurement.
{"series": "TiCl4* + H* → TiCl3* + HCl* on γ-TiAl(110)", "what_changes": "the layer that covers the face", "about": "These values are gathered from the members' own records, and the series may have further members that aren't given here. A pair of members is compared in the methods that have both. The methods disagree on it if two put it in opposite orders, each by more than any stated margin, and it's otherwise too close to tell if one is within that margin. Signs are counted likewise. A percentage is null where the mean size is within the margin. Agreement between methods doesn't show that they're right.", "quantities": [{"quantity": "the top above the reactants, in eV", "methods_and_checks": ["Plane-wave PAW DFT. rev-vdW-DF2 made the structures and vibrations, from starts that learned potentials proposed, and r²SCAN+rVV10, optB88-vdW and RPBE are single points on those structures. optB88-vdW is close kin to rev-vdW-DF2, so their agreement shows little. RPBE has no dispersion, so it binds large fragments too weakly, to the slab and to each other. A star marks what is adsorbed. Energies are electronic, with no zero-point energy unless they say so. PET-MAD ran with D3 dispersion. A covered cell keeps its whole layer, and no barrier to getting through that is counted. Against 15 barriers of small molecules on Ru, Rh, Ir and NiAl, derived from measurements (three are those of functionals that match molecular beams, one of them RPBE), the mean absolute error was 0.41 eV (46% of the mean size) in rev-vdW-DF2, 0.50 (55%) in r²SCAN+rVV10, 0.35 (39%) in optB88-vdW and 0.16 (18%) in RPBE. On average rev-vdW-DF2 put the 7 from the gas 0.56 eV (77%) too low, the 5 splittings on the surface 0.29 eV (31%) too low and the 3 recombinations 0.28 eV (22%) too high. In rev-vdW-DF2, 29 differences between them of over 0.2 eV (0.87 on average) were 58% off, and 86% had the right sign. So rev-vdW-DF2 missed our pass mark (0.2 eV and 25%, with differences under 50% off and 85% right in sign). RPBE met it. Trends between faces are barely tested. No measured case had a halogen, a precursor or a large ligand, or was on Mo or a silicide. That check is of clean faces. Among spectators only two values were checked, water's binding among O on Ru and CO's barrier to burning among O on Rh (with 0.44 of a layer, against the measured 0.5), and the mean absolute error was 0.18 eV (20% of the mean size) in rev-vdW-DF2, 0.33 (37%) in r²SCAN+rVV10, 0.18 (21%) in optB88-vdW and 0.27 (30%) in RPBE. These are too few for a pass."], "members": [{"member": "none", "rev-vdW-DF2": 2.27, "r²SCAN+rVV10": 2.45, "optB88-vdW": 2.32, "RPBE": 2.06}, {"member": "H*, 12 in the cell, or 8.8 a nm²", "note": "On the lowest proposed path DFT couldn't converge this step's saddle, so the barrier is only an estimate, which may be too high or too low. Its own record lists doubts. ", "rev-vdW-DF2": 2.56, "r²SCAN+rVV10": 2.78, "optB88-vdW": 2.59, "RPBE": 2.53}], "agreement": {"margin": 0.05, "all methods but RPBE": {"on_each_member's_sign": {"agree": 2, "disagree": 0}, "on_each_pair's_order": {"agree": 1, "disagree": 0}}, "all methods": {"on_each_member's_sign": {"agree": 2, "disagree": 0}, "on_each_pair's_order": {"agree": 1, "disagree": 0}}, "r²SCAN+rVV10 against rev-vdW-DF2": {"on_each_member's_sign": {"agree": 2, "disagree": 0}, "on_each_pair's_order": {"agree": 1, "disagree": 0}, "mean_difference": 0.2, "mean_absolute_difference_as_percent_of_the_mean_size": 8.3, "mean_absolute_difference_in_changes_between_members_as_percent_of_their_mean_size": 13.8}, "optB88-vdW against rev-vdW-DF2": {"on_each_member's_sign": {"agree": 2, "disagree": 0}, "on_each_pair's_order": {"agree": 1, "disagree": 0}, "mean_difference": 0.04, "mean_absolute_difference_as_percent_of_the_mean_size": 1.7, "mean_absolute_difference_in_changes_between_members_as_percent_of_their_mean_size": 6.9}, "RPBE against rev-vdW-DF2": {"on_each_member's_sign": {"agree": 2, "disagree": 0}, "on_each_pair's_order": {"agree": 1, "disagree": 0}, "mean_difference": -0.12, "mean_absolute_difference_as_percent_of_the_mean_size": 5.0, "mean_absolute_difference_in_changes_between_members_as_percent_of_their_mean_size": 62.1}}}]}